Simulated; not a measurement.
{"formula": "SrCa2MoN4", "space_group": "Pbca", "property": "relaxed structure and formation energy", "method": {"name": "r²SCAN", "program": "dft", "known_error": "On compounds other than oxides and halides in our tests, it missed measured formation enthalpies by 0.06 eV per atom and volumes by 1.6% on average. Its competing phases and elements may have used any of our builds. Put on one zero, their energies agreed within 0.13 meV per atom in nine of ten, but about one magnetic run in fifty ended in another state."}, "notes": ["A learned potential took the relaxation's first steps, and DFT finished it. No distortion of lower symmetry was looked for, except any that an order of spins or orbitals brings, so the crystal may be unstable against one.", "The hull is built from a list of measured and predicted phases of these elements, in the same method. Most of those were relaxed by a learned potential and then loosely by DFT, which in a few left the potential's cell as it was.", "In our tests the cohesive energies of 22 transition metals missed by 0.4 eV per atom on average, and a compound carries its elements' errors in proportion.", "A label such as Ca1 counts that element's sites, in the structure's order.", "The formation energy is relative to fcc Sr (ferromagnetic in r²SCAN, unlike the real metal; the moments lower that metal by about 8 meV per Sr atom), fcc Ca, bcc Mo and N₂ molecules.", "Our list of phases has no other structure of this formula, so none was compared.", "The gap in r²SCAN is typically 20 to 30% too narrow, by our tests."], "structure": {"cell": {"a": 9.259, "b": 11.297, "c": 10.113}, "sites": [["Sr", "8c", 0.1895, 0.1181, 0.2223], ["Ca", "8c", 0.0279, 0.102, 0.6224], ["Ca", "8c", 0.1312, 0.6386, 0.5324], ["Mo", "8c", 0.1918, 0.1118, 0.8985], ["N", "8c", 0.0541, 0.0041, 0.8392], ["N", "8c", 0.1065, 0.2309, 0.9984], ["N", "8c", 0.1826, 0.527, 0.0066], ["N", "8c", 0.2062, 0.6733, 0.757]], "relaxed_in": "r²SCAN", "before_relaxation": {"source": "a guess, made by putting other elements into another crystal's structure, and relaxing or resizing it with learned potentials", "space_group": "Pbca", "cell": {"a": 9.27, "b": 11.262, "c": 10.111}, "sites": [["Sr", "8c", 0.1875, 0.117, 0.2237], ["Ca", "8c", 0.0262, 0.1017, 0.6232], ["Ca", "8c", 0.1324, 0.6406, 0.5328], ["Mo", "8c", 0.1907, 0.1118, 0.8994], ["N", "8c", 0.0525, 0.0041, 0.8401], ["N", "8c", 0.1056, 0.2319, 0.999], ["N", "8c", 0.1834, 0.5267, 0.0073], ["N", "8c", 0.2068, 0.6733, 0.7578]]}}, "values": {"formation_energy_eV_per_atom": -1.196, "energy_above_hull_meV_per_atom": 0, "cohesive_energy_eV_per_atom": 5.04, "band_gap_eV": 2.77, "gap_is_direct": true, "least_direct_gap_eV": 2.77, "density_g_per_cm3": 4.02, "volume_Å3_per_atom": 16.53, "magnetic_order": "none", "dimensions_of_bonding": 3, "is_polar": false, "nearest_neighbours_Å": {"Mo–N": 1.85, "Ca–N": 2.36, "Sr–N": 2.57}, "neighbours": {"Sr": "8 N at 2.57 to 3.36 Å and 2 Mo at 3.28 and 3.34 Å", "Ca1": "6 N at 2.36 to 2.93 Å", "Ca2": "6 N at 2.41 to 2.86 Å", "Mo": "4 N (1 at 1.85 and 3 at 1.86 Å) [MoN₄ tetrahedron]", "N1": "1 Mo at 1.86 Å, 3 Ca (1 at 2.47 and 2 at 2.63 Å) and 2 Sr at 2.72 and 2.99 Å", "N2": "1 Mo at 1.86 Å, 3 Ca (1 at 2.38, 1 at 2.46 and 1 at 2.86 Å) and 2 Sr at 2.71 and 3.36 Å", "N3": "1 Mo at 1.86 Å, 3 Ca (1 at 2.36, 1 at 2.49 and 1 at 2.56 Å) and 2 Sr at 2.69 and 3.31 Å", "N4": "1 Mo at 1.85 Å, 3 Ca (1 at 2.41, 1 at 2.61 and 1 at 2.93 Å) and 1 Sr at 2.57 Å"}, "shortest_distances_of_other_pairs_Å": {"Ca–Mo": 3.09, "Ca–Ca": 3.31, "Sr–Ca": 3.52}, "lowest_mixture_of_other_formulas": [{"formula": "Ca3MoN4", "space_group": "Pmn2_1", "share_of_atoms": 0.667, "formation_energy_eV_per_atom": -1.209, "structure_is_from": "OQMD"}, {"formula": "Sr3MoN4", "space_group": "C2/c", "share_of_atoms": 0.333, "formation_energy_eV_per_atom": -1.124, "structure_is_from": "the Materials Project"}], "energy_above_that_mixture_meV_per_atom": -16}, "notes_on_the_results": {"notes": ["Through its 8 N, Sr shares faces with 4 Ca and 1 Mo, edges with 4 Ca and 2 Mo, and corners with 8 Sr, 4 Ca and 1 Mo. Through its 6 N, each Ca shares faces with 2 Sr and 1 Ca, edges with 2 Sr, 2 Ca and 2 Mo, and corners with 2 Sr, 5 Ca (Ca–N–Ca 97 to 174°) and 2 Mo. Through its 4 N, Mo shares a face with 1 Sr, edges with 2 Sr and 4 Ca, and corners with 1 Sr and 4 Ca.", "The relaxed crystal is itself among the listed phases, one built by analogy with a form of SrCa₂WN₄.", "No moments survive from a start with parallel spins.", "The band gap is direct, at a point near k = (0, 0.22, 0). The valence bands are as high at Γ, to within 0.01 eV. Here k is in the reciprocal axes of the conventional cell."]}, "run_times": {"relaxation_and_ground_state": ["The learned potential PET-MAD, first guess at the structure, which DFT may not use (64 atoms): 16 s on 4 vCPUs (AMD EPYC).", "r²SCAN single point, 2 runs (64 atoms): 17 s (12 k-points, spin-polarised) and 30 s (54 k-points) on 16 vCPUs.", "r²SCAN relaxation (64 atoms, 12 k-points, 5 steps): 14 s on 16 vCPUs (AMD EPYC).", "r²SCAN single point with band energies, 3 runs (64 atoms, 12 k-points): from 21 s (bands at 7 k-points) to 61 s (bands at 47 k-points) on 16 vCPUs, summing to 2.1 min.", "Together these used 51 vCPU-minutes."]}}